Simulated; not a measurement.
{"material": "HfGa₂ on 6H-SiC(000-1)", "family": "contacts to silicon carbide", "design": {"semiconductor": "6H-SiC", "face": "(000-1)", "contact": "HfGa2"}, "name": "HfGa₂ on 6H-SiC(000-1)", "semiconductor": "6H-SiC", "semiconductor_face": "(000-1)", "contact": "HfGa2", "contact_structure": "relaxed from COD 1522868", "contact_space_group": "I4_1/amd", "spin": "none, so any magnetic order is left out", "terminating_element": null, "segregated_element": null, "method": "Periodic cells of alternating semiconductor and contact, each with two interfaces and its own orientation of the contact, which takes the strain. The learned potential PET-MAD chose each cell's endings and arrangement. Our DFT code then relaxed all but the semiconductor's middle in r²SCAN (PAW, 480 eV). A barrier joins r²SCAN's Fermi level to the bulk's HSE06 band edges through the electrostatic potential in that middle, with spin–orbit coupling in the valence edge. It is the named face's, and the interface energy is the mean of that face's and the opposite one's. The interface energy is against the bulk semiconductor and the strained contact, whose strain energy is the learned potential's, at the chemical potentials given, which are in the middle of any range that is left free, and against the pure element for any added atoms. That with no reservoir has each cell at the potentials that favour it least, of those that the two crystals allow. A relaxation has settled once its forces are under 0.12 eV/Å and the next step promises under 0.03 eV, or once they are under 0.35 eV/Å and two steps have gained under 0.03 eV.", "check_against_measurements": {"summary": "This method failed its comparison with measurements on such contacts. Against 8 published barriers of cleanly laid or reacted contacts on bare 6H-SiC, it was 0.39 eV off (root mean square), and 0.18 eV too high on average. Seven more, on oxygen-covered 3C-SiC, were 0.71 eV too low. Over all 15, the difference between two contacts was 0.51 eV off, which is worse than the 0.41 eV of predicting none, and had the right sign in only 12 of 23 pairs that differ by 0.2 eV or more. Most compounds, and interface energies, are unchecked. The calculated gaps are 0.11 to 0.14 eV under the measured ones in Hara's thesis (Kyoto University). So these values are this method's, and aren't known to be a real contact's.", "properties": {}}, "notes": ["with one cell, the barrier is that of the arrangement found, and another search could give a different one", "on this polar face the barrier is rough, as the potential's slope in the semiconductor's middle is followed in a straight line to the face", "every interface is clean and at 0 K; the search lets the outer 3 to 4 Å of each crystal mix, which for a reactive metal can take up most or all of the contact, as that may be only 11 Å thick", "the search is short and can miss the lowest arrangement, and the barriers have no image lowering or band bending", "the k-mesh is shifted to leave out the zone's centre, so states at a band's very edge aren't sampled; a negative barrier means that the Fermi level lies in the band, and its size is rough", "VASP supplied the band edges' small steps from the k-mesh to the true extrema, and the spin–orbit shift", "the search could add or remove outer atoms, so the element that meets the contact needn't be the one that usually ends this face"], "electron_barrier_eV": 1.27, "hole_barrier_eV": 1.63, "hse06_band_gap_eV": 2.91, "interface_energy_J_per_m2": 1.87, "interface_energy_with_no_reservoir_J_per_m2": 2.27, "values_are": "means over the cells", "cells_without_a_result": 0, "barrier_standard_error_eV": 0.27, "barrier_standard_error_is": "from the 0.27 eV by which such a contact's cells usually scatter", "chemical_potentials_against_the_elements_eV": {"Si": -0.36, "C": -0.36, "Hf": -0.75, "Ga": -0.38}, "cells": [{"contact_face": "(001)", "contact_strains_percent": [-2.8, -6.5], "area_angstrom2": 73.8, "formula": "C81Ga70Hf40Si81", "electron_barrier_eV": 1.27, "hole_barrier_eV": 1.63, "interface_energy_J_per_m2": 1.87, "rough_electron_barrier_at_the_opposite_face_eV": 0.76, "k_mesh": [6, 2, 1], "largest_force_eV_per_angstrom": 0.086, "relaxation_settled": true, "thickest_mixed_layer_angstrom": 0.0, "contact_atoms": 110, "contact_atoms_over_3.6_angstrom_from_the_semiconductors": 90, "structure_from_the_learned_potential": {"lattice_angstrom": [[4.615, 2.664, 0.0], [-9.23, 10.658, 0.0], [0.481, 2.684, 47.923]], "species": ["Ga", "Hf", "Ga", "Hf", "Hf", "Hf", "Hf", "Ga", "Ga", "Ga", "Ga", "Ga", "Ga", "Ga", "Ga", "Hf", "Hf", "Hf", "Hf", "Hf", "Si", "Si", "Si", "Si", "Si", "Si", "Si", "Si", "Si", "C", "C", "C", "C", "C", "C", "C", "C", "C", "Si", "Si", "Si", "Si", "Si", "Si", "Si", "Si", "Si", "C", "C", "C", "C", "C", "C", "C", "C", "C", "Si", "Si", "Si", "Si", "Si", "Si", "Si", "Si", "Si", "C", "C", "C", "C", "C", "C", "C", "C", "C", "Si", "Si", "Si", "Si", "Si", "Si", "Si", "Si", "Si", "C", "C", "C", "C", "C", "C", "C", "C", "C", "Si", "Si", "Si", "Si", "Si", "Si", "Si", "Si", "Si", "C", "C", "C", "C", "C", "C", "C", "C", "C", "Si", "Si", "Si", "Si", "Si", "Si", "Si", "Si", "Si", "C", "C", "C", "C", "C", "C", "C", "C", "C", "Si", "Si", "Si", "Si", "Si", "Si", "Si", "Si", "Si", "C", "C", "C", "C", "C", "C", "C", "C", "C", "Si", "Si", "Si", "Si", "Si", "Si", "Si", "Si", "Si", "C", "C", "C", "C", "C", "C", "C", "C", "C", "Si", "Si", "Si", "Si", "Si", "Si", "Si", "Si", "Si", "C", "C", "C", "C", "C", "C", "C", "C", "C", "Hf", "Hf", "Hf", "Hf", "Ga", "Hf", "Ga", "Ga", "Ga", "Ga", "Ga", "Ga", "Ga", "Hf", "Hf", "Hf", "Hf", "Ga", "Hf", "Ga", "Ga", "Ga", "Ga", "Ga", "Ga", "Ga", "Ga", "Ga", "Ga", "Ga", "Hf", "Hf", "Hf", "Hf", "Hf", "Ga", "Ga", "Ga", "Ga", "Ga", "Ga", "Ga", "Ga", "Ga", "Ga", "Hf", "Hf", "Hf", "Hf", "Hf", "Ga", "Ga", "Ga", "Ga", "Ga", "Ga", "Ga", "Ga", "Ga", "Ga", "Hf", "Hf", "Hf", "Hf", "Hf", "Ga", "Ga", "Ga", "Ga", "Ga", "Ga", "Ga", "Ga", "Ga", "Ga", "Hf", "Hf", "Hf", "Hf", "Hf", "Ga", "Ga", "Ga", "Ga", "Ga", "Ga", "Ga", "Ga", "Ga", "Ga"], "cartesian_positions_angstrom": [[-2.723, 5.291, -14.568], [-0.415, 6.77, -15.444], [1.054, 4.383, -15.344], [2.461, 1.962, -15.23], [-3.941, 7.779, -15.254], [-7.615, 8.96, -15.215], [-1.282, 3.074, -15.244], [-1.674, 9.176, -14.841], [0.128, 0.67, -14.748], [-5.284, 10.274, -14.768], [-2.025, 7.094, -12.974], [0.569, 2.702, -12.975], [-5.786, 8.505, -12.961], [-4.721, 12.013, -12.897], [-1.721, 3.935, -12.607], [0.467, 5.553, -12.878], [3.03, 3.653, -12.487], [-7.253, 11.023, -12.539], [-3.292, 9.481, -12.531], [-4.57, 6.082, -12.515], [-3.025, 7.113, -10.441], [0.041, 1.818, -10.42], [-6.153, 7.152, -10.401], [-6.128, 12.416, -10.39], [1.477, 4.518, -10.399], [0.042, 7.024, -10.404], [-1.499, 4.449, -10.31], [-4.731, 9.822, -10.345], [-7.718, 9.666, -10.345], [-4.6, 6.209, -9.88], [3.071, 3.577, -9.882], [-3.105, 8.907, -9.857], [-7.686, 11.517, -9.823], [0.027, 3.549, -9.713], [-1.526, 6.23, -9.739], [-3.047, 3.571, -9.676], [-6.168, 8.86, -9.68], [-4.647, 11.557, -9.671], [-4.605, 6.217, -7.92], [3.078, 3.565, -7.917], [-3.089, 8.898, -7.908], [-7.686, 11.533, -7.892], [-1.538, 6.224, -7.857], [0.007, 3.549, -7.842], [-3.071, 3.558, -7.824], [-6.16, 8.874, -7.823], [-4.628, 11.549, -7.818], [-1.539, 8.015, -7.291], [1.557, 2.656, -7.276], [-4.603, 7.984, -7.274], [-0.005, 0.019, -7.265], [-3.083, 5.342, -7.248], [-1.532, 2.655, -7.244], [-0.003, 5.329, -7.234], [-3.086, 10.65, -7.235], [-6.166, 10.654, -7.229], [-6.159, 10.658, -5.338], [-4.607, 7.987, -5.358], [-3.079, 10.651, -5.341], [-3.079, 5.336, -5.349], [-1.537, 8.002, -5.367], [-1.535, 2.659, -5.346], [-0.001, 5.33, -5.343], [-0.002, 0.01, -5.354], [1.549, 2.663, -5.36], [1.536, 0.89, -4.721], [-6.149, 8.876, -4.726], [-4.616, 11.551, -4.725], [-4.618, 6.217, -4.724], [-3.076, 8.877, -4.724], [1.541, 6.22, -4.723], [-1.539, 6.225, -4.727], [3.077, 3.552, -4.719], [0.006, 3.549, -4.726], [1.538, 0.888, -2.831], [-6.153, 8.882, -2.831], [-4.615, 11.546, -2.831], [-4.615, 6.217, -2.831], [-3.077, 8.882, -2.831], [1.538, 6.217, -2.831], [-1.538, 6.217, -2.831], [3.077, 3.553, -2.831], [0.0, 3.553, -2.831], [0.0, 1.776, -2.204], [-7.692, 9.77, -2.204], [-6.153, 12.434, -2.204], [-1.538, 9.77, -2.204], [-4.615, 9.77, -2.204], [0.0, 7.105, -2.204], [-3.077, 7.105, -2.204], [1.538, 4.441, -2.204], [-1.538, 4.441, -2.204], [0.0, 1.776, -0.317], [-7.692, 9.77, -0.317], [-6.153, 12.434, -0.317], [-1.538, 9.77, -0.317], [-4.615, 9.77, -0.317], [0.0, 7.105, -0.317], [-3.077, 7.105, -0.317], [1.538, 4.441, -0.317], [-1.538, 4.441, -0.317], [-6.153, 10.658, 0.307], [-4.615, 7.993, 0.307], [-3.077, 10.658, 0.307], [-3.077, 5.329, 0.307], [-1.538, 7.993, 0.307], [-1.538, 2.664, 0.307], [0.0, 5.329, 0.307], [0.0, 0.0, 0.307], [1.538, 2.664, 0.307], [-6.153, 10.658, 2.2], [-4.615, 7.993, 2.2], [-3.077, 10.658, 2.2], [-3.077, 5.329, 2.2], [-1.538, 7.993, 2.2], [-1.538, 2.664, 2.2], [0.0, 5.329, 2.2], [0.0, 0.0, 2.2], [1.538, 2.664, 2.2], [0.0, 1.776, 2.831], [-7.692, 9.77, 2.831], [-6.153, 12.434, 2.831], [-1.538, 9.77, 2.831], [-4.615, 9.77, 2.831], [0.0, 7.105, 2.831], [-3.077, 7.105, 2.831], [1.538, 4.441, 2.831], [-1.538, 4.441, 2.831], [0.002, 1.775, 4.716], [-7.694, 9.762, 4.716], [-6.153, 12.431, 4.718], [-1.538, 9.768, 4.723], [-4.617, 9.766, 4.722], [0.001, 7.104, 4.72], [-3.075, 7.102, 4.722], [1.538, 4.443, 4.719], [-1.539, 4.442, 4.716], [1.541, 0.877, 5.338], [-6.156, 8.879, 5.353], [-4.617, 11.54, 5.352], [-4.614, 6.214, 5.353], [-3.077, 8.877, 5.354], [1.54, 6.222, 5.352], [-1.535, 6.215, 5.352], [3.078, 3.553, 5.34], [-0.004, 3.555, 5.339], [-0.014, 3.552, 7.22], [-7.689, 11.522, 7.22], [3.075, 3.552, 7.224], [-3.077, 8.877, 7.241], [-1.524, 6.216, 7.24], [-4.612, 6.214, 7.241], [-6.163, 8.884, 7.242], [-3.067, 3.565, 7.241], [-4.618, 11.538, 7.243], [1.521, 2.644, 7.783], [-4.616, 13.319, 7.848], [-4.63, 7.991, 7.854], [0.023, 5.328, 7.86], [-1.534, 7.984, 7.87], [-3.079, 10.65, 7.87], [-1.546, 2.665, 7.866], [-3.064, 5.348, 7.875], [-6.151, 10.652, 7.891], [1.478, 2.635, 9.635], [-4.663, 7.979, 9.731], [4.556, 2.695, 9.751], [-1.546, 7.984, 9.765], [0.1, 5.32, 9.764], [-3.084, 10.633, 9.774], [-3.015, 5.404, 9.785], [-1.568, 2.605, 9.78], [-6.107, 10.682, 9.812], [2.98, 3.49, 10.317], [-3.128, 8.841, 10.362], [0.01, 3.512, 10.374], [1.525, 0.894, 10.415], [-4.568, 11.588, 10.417], [-4.631, 6.239, 10.427], [-1.42, 6.203, 10.442], [-3.026, 3.649, 10.445], [-6.185, 8.873, 10.465], [-7.796, 9.872, 12.052], [-0.015, 7.236, 12.086], [-1.248, 4.19, 12.118], [2.111, 2.489, 12.22], [-2.542, 8.906, 12.306], [-5.093, 7.928, 12.46], [-5.401, 10.921, 12.829], [-2.752, 6.381, 12.974], [-0.382, 1.506, 13.031], [1.415, 5.049, 13.054], [-3.355, 10.523, 14.158], [-0.721, 5.776, 14.512], [-7.318, 11.559, 14.594], [-2.092, 8.246, 15.048], [-4.947, 12.802, 15.05], [-3.023, 4.407, 15.122], [0.531, 3.304, 15.152], [-4.398, 6.878, 15.094], [-5.846, 9.244, 15.188], [2.87, 4.579, 15.208], [-6.306, 7.361, 17.169], [-2.531, 6.294, 17.124], [0.188, 1.404, 17.155], [-5.383, 11.066, 17.158], [0.995, 5.215, 17.164], [-0.278, 7.639, 17.128], [-1.245, 3.845, 17.184], [-7.715, 9.703, 17.149], [-3.949, 8.719, 17.155], [2.452, 2.748, 17.144], [-2.118, 8.136, 19.169], [-3.075, 4.415, 19.145], [-4.935, 12.926, 19.188], [-5.833, 9.208, 19.17], [0.621, 3.32, 19.165], [-4.437, 6.816, 19.594], [-0.755, 5.728, 19.66], [-7.232, 11.581, 19.661], [-3.527, 10.544, 19.635], [-1.7, 2.008, 19.621], [-0.289, 7.608, 21.434], [-1.227, 3.868, 21.44], [-7.687, 9.729, 21.467], [-3.982, 8.665, 21.436], [2.462, 2.804, 21.458], [-6.288, 7.335, 21.884], [-2.603, 6.273, 21.894], [0.15, 1.475, 21.896], [-5.376, 11.058, 21.899], [1.083, 5.203, 21.9], [-3.525, 10.534, 23.892], [-4.448, 6.814, 23.892], [-1.693, 1.999, 23.899], [-7.218, 11.615, 23.895], [-0.762, 5.744, 23.898], [-5.838, 9.205, 23.9], [-2.14, 8.14, 23.899], [0.607, 3.34, 23.901], [-4.903, 12.93, 23.896], [-3.068, 4.406, 23.903], [-6.302, 7.346, 25.891], [-2.613, 6.271, 25.897], [0.161, 1.469, 25.891], [-5.376, 11.078, 25.896], [1.079, 5.199, 25.897], [-7.68, 9.747, 26.36], [-4.0, 8.684, 26.329], [-1.233, 3.861, 26.344], [2.469, 2.806, 26.355], [-0.302, 7.601, 26.322], [-5.836, 9.208, 28.186], [-2.155, 8.142, 28.142], [0.635, 3.315, 28.142], [-4.92, 12.945, 28.17], [-3.084, 4.388, 28.189], [-3.544, 10.564, 28.596], [-4.457, 6.799, 28.575], [-1.679, 2.001, 28.651], [-7.219, 11.6, 28.661], [-0.764, 5.695, 28.573], [-7.68, 9.741, 30.684], [-3.955, 8.671, 30.582], [-1.218, 3.858, 30.641], [2.521, 2.807, 30.663], [-0.352, 7.568, 30.544], [-6.314, 7.357, 30.56], [-2.608, 6.266, 30.572], [0.202, 1.499, 30.701], [-5.347, 11.053, 30.679], [1.058, 5.153, 30.646]]}, "structure_relaxed_in_r2scan": {"lattice_angstrom": [[4.615, 2.664, 0.0], [-9.23, 10.658, 0.0], [0.474, 2.702, 47.867]], "species": ["Ga", "Hf", "Ga", "Hf", "Hf", "Hf", "Hf", "Ga", "Ga", "Ga", "Ga", "Ga", "Ga", "Ga", "Ga", "Hf", "Hf", "Hf", "Hf", "Hf", "Si", "Si", "Si", "Si", "Si", "Si", "Si", "Si", "Si", "C", "C", "C", "C", "C", "C", "C", "C", "C", "Si", "Si", "Si", "Si", "Si", "Si", "Si", "Si", "Si", "C", "C", "C", "C", "C", "C", "C", "C", "C", "Si", "Si", "Si", "Si", "Si", "Si", "Si", "Si", "Si", "C", "C", "C", "C", "C", "C", "C", "C", "C", "Si", "Si", "Si", "Si", "Si", "Si", "Si", "Si", "Si", "C", "C", "C", "C", "C", "C", "C", "C", "C", "Si", "Si", "Si", "Si", "Si", "Si", "Si", "Si", "Si", "C", "C", "C", "C", "C", "C", "C", "C", "C", "Si", "Si", "Si", "Si", "Si", "Si", "Si", "Si", "Si", "C", "C", "C", "C", "C", "C", "C", "C", "C", "Si", "Si", "Si", "Si", "Si", "Si", "Si", "Si", "Si", "C", "C", "C", "C", "C", "C", "C", "C", "C", "Si", "Si", "Si", "Si", "Si", "Si", "Si", "Si", "Si", "C", "C", "C", "C", "C", "C", "C", "C", "C", "Si", "Si", "Si", "Si", "Si", "Si", "Si", "Si", "Si", "C", "C", "C", "C", "C", "C", "C", "C", "C", "Hf", "Hf", "Hf", "Hf", "Ga", "Hf", "Ga", "Ga", "Ga", "Ga", "Ga", "Ga", "Ga", "Hf", "Hf", "Hf", "Hf", "Ga", "Hf", "Ga", "Ga", "Ga", "Ga", "Ga", "Ga", "Ga", "Ga", "Ga", "Ga", "Ga", "Hf", "Hf", "Hf", "Hf", "Hf", "Ga", "Ga", "Ga", "Ga", "Ga", "Ga", "Ga", "Ga", "Ga", "Ga", "Hf", "Hf", "Hf", "Hf", "Hf", "Ga", "Ga", "Ga", "Ga", "Ga", "Ga", "Ga", "Ga", "Ga", "Ga", "Hf", "Hf", "Hf", "Hf", "Hf", "Ga", "Ga", "Ga", "Ga", "Ga", "Ga", "Ga", "Ga", "Ga", "Ga", "Hf", "Hf", "Hf", "Hf", "Hf", "Ga", "Ga", "Ga", "Ga", "Ga", "Ga", "Ga", "Ga", "Ga", "Ga"], "cartesian_positions_angstrom": [[-2.717, 5.26, -14.559], [-0.414, 6.779, -15.498], [1.074, 4.369, -15.278], [2.482, 1.943, -15.306], [-3.925, 7.769, -15.34], [-7.609, 8.93, -15.326], [-1.269, 3.055, -15.297], [-1.676, 9.177, -14.813], [0.147, 0.649, -14.798], [-5.285, 10.24, -14.839], [-1.996, 7.137, -13.112], [0.556, 2.689, -13.088], [-5.814, 8.474, -13.103], [-4.704, 12.005, -13.054], [-1.726, 3.851, -12.614], [0.418, 5.555, -12.872], [3.017, 3.621, -12.497], [-7.234, 11.03, -12.586], [-3.312, 9.446, -12.486], [-4.546, 6.113, -12.481], [-3.018, 7.138, -10.436], [0.041, 1.833, -10.436], [-6.147, 7.148, -10.397], [-6.14, 12.416, -10.393], [1.467, 4.535, -10.418], [0.054, 7.009, -10.417], [-1.506, 4.441, -10.331], [-4.742, 9.814, -10.351], [-7.727, 9.66, -10.38], [-4.593, 6.205, -9.875], [3.068, 3.581, -9.888], [-3.1, 8.915, -9.822], [-7.7, 11.52, -9.812], [0.025, 3.556, -9.704], [-1.527, 6.23, -9.744], [-3.039, 3.578, -9.651], [-6.179, 8.858, -9.674], [-4.657, 11.555, -9.676], [-4.606, 6.217, -7.917], [3.077, 3.567, -7.914], [-3.088, 8.899, -7.897], [-7.69, 11.535, -7.891], [-1.539, 6.224, -7.864], [0.01, 3.55, -7.845], [-3.072, 3.558, -7.814], [-6.164, 8.873, -7.826], [-4.632, 11.551, -7.826], [-1.538, 8.012, -7.28], [1.558, 2.659, -7.268], [-4.607, 7.985, -7.265], [-0.008, 0.018, -7.26], [-3.082, 5.345, -7.241], [-1.531, 2.656, -7.235], [-0.005, 5.33, -7.226], [-3.092, 10.654, -7.228], [-6.168, 10.654, -7.228], [-6.162, 10.659, -5.341], [-4.609, 7.988, -5.357], [-3.082, 10.653, -5.341], [-3.081, 5.338, -5.348], [-1.537, 8.002, -5.363], [-1.535, 2.658, -5.344], [-0.004, 5.33, -5.341], [-0.004, 0.011, -5.354], [1.548, 2.663, -5.357], [1.535, 0.891, -4.72], [-6.152, 8.878, -4.724], [-4.619, 11.552, -4.723], [-4.618, 6.219, -4.721], [-3.077, 8.879, -4.722], [1.541, 6.22, -4.722], [-1.54, 6.225, -4.723], [3.076, 3.552, -4.717], [0.005, 3.55, -4.723], [1.538, 0.888, -2.831], [-6.153, 8.882, -2.831], [-4.615, 11.546, -2.831], [-4.615, 6.217, -2.831], [-3.077, 8.882, -2.831], [1.538, 6.217, -2.831], [-1.538, 6.217, -2.831], [3.077, 3.553, -2.831], [0.0, 3.553, -2.831], [0.0, 1.776, -2.204], [-7.692, 9.77, -2.204], [-6.153, 12.434, -2.204], [-1.538, 9.77, -2.204], [-4.615, 9.77, -2.204], [0.0, 7.105, -2.204], [-3.077, 7.105, -2.204], [1.538, 4.441, -2.204], [-1.538, 4.441, -2.204], [0.0, 1.776, -0.317], [-7.692, 9.77, -0.317], [-6.153, 12.434, -0.317], [-1.538, 9.77, -0.317], [-4.615, 9.77, -0.317], [0.0, 7.105, -0.317], [-3.077, 7.105, -0.317], [1.538, 4.441, -0.317], [-1.538, 4.441, -0.317], [-6.153, 10.658, 0.307], [-4.615, 7.993, 0.307], [-3.077, 10.658, 0.307], [-3.077, 5.329, 0.307], [-1.538, 7.993, 0.307], [-1.538, 2.664, 0.307], [0.0, 5.329, 0.307], [0.0, 0.0, 0.307], [1.538, 2.664, 0.307], [-6.153, 10.658, 2.2], [-4.615, 7.993, 2.2], [-3.077, 10.658, 2.2], [-3.077, 5.329, 2.2], [-1.538, 7.993, 2.2], [-1.538, 2.664, 2.2], [0.0, 5.329, 2.2], [0.0, 0.0, 2.2], [1.538, 2.664, 2.2], [0.0, 1.776, 2.831], [-7.692, 9.77, 2.831], [-6.153, 12.434, 2.831], [-1.538, 9.77, 2.831], [-4.615, 9.77, 2.831], [0.0, 7.105, 2.831], [-3.077, 7.105, 2.831], [1.538, 4.441, 2.831], [-1.538, 4.441, 2.831], [0.002, 1.779, 4.72], [-7.692, 9.769, 4.72], [-6.151, 12.436, 4.721], [-1.538, 9.773, 4.724], [-4.616, 9.772, 4.723], [0.003, 7.11, 4.722], [-3.073, 7.107, 4.724], [1.539, 4.448, 4.722], [-1.537, 4.447, 4.718], [1.543, 0.885, 5.34], [-6.155, 8.886, 5.353], [-4.615, 11.547, 5.354], [-4.613, 6.222, 5.352], [-3.077, 8.883, 5.349], [1.542, 6.228, 5.351], [-1.532, 6.22, 5.351], [3.077, 3.558, 5.344], [-0.002, 3.559, 5.341], [-0.006, 3.563, 7.228], [-7.686, 11.538, 7.226], [3.075, 3.561, 7.232], [-3.073, 8.888, 7.238], [-1.523, 6.224, 7.246], [-4.607, 6.224, 7.243], [-6.157, 8.892, 7.246], [-3.069, 3.573, 7.246], [-4.611, 11.548, 7.25], [1.524, 2.655, 7.808], [-4.609, 13.333, 7.845], [-4.621, 8.004, 7.859], [0.025, 5.338, 7.869], [-1.533, 7.998, 7.858], [-3.07, 10.656, 7.87], [-1.543, 2.678, 7.863], [-3.064, 5.357, 7.879], [-6.146, 10.662, 7.89], [1.489, 2.653, 9.672], [-4.64, 7.988, 9.74], [4.571, 2.709, 9.742], [-1.544, 8.002, 9.752], [0.071, 5.326, 9.784], [-3.074, 10.648, 9.779], [-3.016, 5.401, 9.793], [-1.559, 2.628, 9.771], [-6.097, 10.697, 9.814], [3.005, 3.518, 10.317], [-3.109, 8.855, 10.386], [0.005, 3.531, 10.399], [1.546, 0.908, 10.43], [-4.56, 11.603, 10.399], [-4.635, 6.244, 10.423], [-1.44, 6.23, 10.419], [-3.038, 3.648, 10.455], [-6.174, 8.885, 10.476], [-7.817, 9.88, 12.047], [-0.048, 7.206, 12.104], [-1.286, 4.012, 12.221], [2.225, 2.571, 12.264], [-2.504, 8.855, 12.36], [-5.073, 7.958, 12.444], [-5.458, 10.945, 13.009], [-2.744, 6.312, 13.073], [-0.174, 1.448, 13.143], [1.233, 5.03, 13.163], [-3.335, 10.5, 14.153], [-0.764, 5.743, 14.594], [-7.324, 11.556, 14.66], [-2.119, 8.197, 15.112], [-4.946, 12.778, 15.185], [-3.057, 4.378, 15.226], [0.527, 3.284, 15.259], [-4.442, 6.844, 15.059], [-5.877, 9.237, 15.263], [2.866, 4.565, 15.076], [-6.322, 7.341, 17.211], [-2.546, 6.278, 17.182], [0.178, 1.396, 17.232], [-5.386, 11.044, 17.25], [0.985, 5.195, 17.225], [-0.297, 7.64, 17.187], [-1.265, 3.808, 17.259], [-7.715, 9.68, 17.251], [-3.977, 8.684, 17.212], [2.454, 2.755, 17.219], [-2.128, 8.131, 19.197], [-3.092, 4.404, 19.202], [-4.944, 12.915, 19.264], [-5.832, 9.188, 19.257], [0.624, 3.321, 19.228], [-4.439, 6.801, 19.601], [-0.768, 5.719, 19.655], [-7.237, 11.578, 19.62], [-3.527, 10.528, 19.636], [-1.699, 2.009, 19.627], [-0.3, 7.59, 21.433], [-1.225, 3.875, 21.463], [-7.687, 9.726, 21.489], [-3.977, 8.663, 21.458], [2.451, 2.795, 21.472], [-6.283, 7.325, 21.873], [-2.612, 6.268, 21.896], [0.141, 1.468, 21.859], [-5.375, 11.057, 21.874], [1.09, 5.202, 21.888], [-3.523, 10.533, 23.842], [-4.452, 6.799, 23.857], [-1.695, 1.985, 23.854], [-7.222, 11.616, 23.834], [-0.764, 5.732, 23.858], [-5.837, 9.206, 23.888], [-2.144, 8.132, 23.897], [0.599, 3.335, 23.877], [-4.904, 12.928, 23.874], [-3.07, 4.394, 23.894], [-6.301, 7.346, 25.862], [-2.61, 6.253, 25.873], [0.163, 1.464, 25.84], [-5.378, 11.084, 25.851], [1.084, 5.191, 25.865], [-7.678, 9.752, 26.291], [-3.995, 8.676, 26.241], [-1.222, 3.855, 26.303], [2.467, 2.804, 26.301], [-0.306, 7.588, 26.25], [-5.837, 9.205, 28.117], [-2.149, 8.134, 28.092], [0.636, 3.318, 28.085], [-4.923, 12.947, 28.108], [-3.085, 4.387, 28.13], [-3.54, 10.56, 28.47], [-4.454, 6.795, 28.459], [-1.677, 2.012, 28.561], [-7.219, 11.594, 28.565], [-0.769, 5.695, 28.517], [-7.677, 9.732, 30.542], [-3.965, 8.668, 30.449], [-1.242, 3.861, 30.543], [2.542, 2.802, 30.532], [-0.334, 7.576, 30.445], [-6.319, 7.334, 30.433], [-2.619, 6.269, 30.489], [0.207, 1.513, 30.583], [-5.346, 11.04, 30.559], [1.056, 5.152, 30.562]]}}], "notes_on_the_results": {"notes": ["the search could add or remove atoms at the chemical potentials given, as if from a reservoir, and the interface energy includes what that gained; had the two crystals been their only source, with pure elements left over, the same cells would give 2.27 J/m², or less if those elements reacted in turn"]}, "run_times": ["structure search with the learned potential PET-MAD (272 atoms): 1,455 s on 16 vCPUs (AMD EPYC).", "r²SCAN relaxation in our DFT code (272 atoms): 526 s on 60 vCPUs (Intel Xeon).", "r²SCAN single point in our DFT code (272 atoms): 1,874 s on 60 vCPUs (Intel Xeon)."]}